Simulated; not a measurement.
{"material": "amorphous Si₀.₈Zn₀.₂O₁.₈ on monolayer WSe₂", "family": "amorphous insulators on monolayer channels", "design": {"channel": "WSe2", "host": "Si", "guest": "Zn", "share": 0.2, "nitrogen": 0}, "what": "one periodic stack of amorphous Si₀.₈Zn₀.₂O₁.₈ and monolayer WSe₂, with two interfaces", "formula": "W12Zn10H8O94Se24Si40", "method": "A stack is periodic, with one perfect trigonal prismatic sheet of 12 formula units between the two faces of a film of the insulator. The film was melted and quenched alone by the learned potential PET-MAD, with every mass set to 25 u, and four hydrogens on each face, which extra anions balance (two H₂O in an oxide). Restraints kept it within 21 Å, the anions apart, and each hydrogen on an anion near its face. That potential, with D3's dispersion, laid the sheet on the film and set the stack's height. Then r²SCAN+rVV10 relaxed its atoms for up to about eight steps at Γ, and r²SCAN at one other k-point lined up the sheet and the film's middle by the potentials at their atoms. The insulator's edges are medians over 6 cells of the glass alone, which PET-MAD quenched and r²SCAN relaxed. They are from PBE0 with 1/ε∞ of exact exchange, in one snapshot of PET-MAD's zero-point and 300 K vibrations. The sheet is cut from the 2H crystal, as r²SCAN+rVV10 relaxes that. Its edges are the free sheet's in HSE06, each moved as spin–orbit coupling moves r²SCAN's. The code is our DFT code, but for the crystal, the spin–orbit shifts and the glass's ε∞, which are VASP's.", "check_against_measurements": {"summary": "This method failed its check, against 20 barriers for holes by photoemission on MoS₂ and WS₂ of one or more layers. A change of insulator was 1.31 eV off (root mean square), where 0.5 was allowed and predicting no change gives 1.28. The values were 1.0 eV off, and the worst, one each of TiO₂ and ZnO, 2.5 eV. Three changes of channel on silica were 0.95 eV off, against 0.57. Six conduction edges by internal photoemission were from 0.4 eV too low to 1.4 eV too high. These figures are from before hydrogen was tethered to the anions in the melt. The channel's gap, which the barrier for electrons subtracts, is unchecked, as are the density, the permittivity and the bonds.", "properties": {}}, "caveats": ["The barriers rest on the dipoles of the film's faces, which the potential and the assumed amount of hydrogen set, and the standard errors leave that out. The potential feels no long-range field, and nothing keeps a film unpolarised. So a stack's barriers are for the film's middle, between faces whose own can differ by 2 eV. An insulator that is grown on a sheet may meet it quite differently, and its screening of the sheet's gap isn't included.", "A stack has a gap if r²SCAN gives it over 0.3 eV at its one k-point. The others are averaged in, and the mean is unsound if they are the majority.", "By our own rule, a cell is partly crystallised if its cations' strongest Bragg peak is over half a perfect crystal's. Glassy ones have 0.15 to 0.4 of it, and some lie between.", "The hybrid's gaps of these glasses can miss those of real films by about 2 eV either way. Silica's is 9.9 eV against a measured 8.9 (Afanas'ev and Stesmans, 2000).", "The quick quench leaves defects in some films, such as molecules of water, or silicon with under four anions."], "against_photoemission": "This very pair wasn't compared. In the check's SiO₂ on multilayer WSe₂, the insulator's conduction edge over the channel's valence edge is 0.41 eV below one group's measured value. This design may miss by another amount.", "this_stack": {"electron_barrier_ev": 1.193, "hole_barrier_ev": 5.326, "r2scan_gap_at_one_k_point_ev": 2.097}, "mean_of_all_stacks": {"electron_barrier_ev": 1.628, "hole_barrier_ev": 4.891, "percent_with_a_gap": 100.0}, "partly_crystallised": false, "strongest_bragg_peak_of_the_cations": 0.22, "closest_pair_across_without_hydrogen": {"atoms": "Se–O", "angstrom": 3.12}, "hydrogens_on_no_anion": 0, "oxygens_with_two_or_more_hydrogens": 0, "silicons_with_under_four_anions": 0, "quench_ps": 14.1, "structure_from_learned_potential": {"lattice_angstrom": [[11.424, 0.0, 0.0], [-5.712, 9.894, 0.0], [0.0, 0.0, 27.39]], "sites_fractional": [["W", 0.1634, 0.6819, 0.0614], ["Se", 0.8304, 0.3489, 0.0002], ["Se", 0.8299, 0.3488, 0.1219], ["W", 0.3318, 0.0153, 0.0618], ["Se", 0.9976, 0.683, 0.0006], ["Se", 0.9967, 0.6811, 0.1224], ["W", 0.1639, 0.1827, 0.0618], ["Se", 0.8303, 0.848, 0.0016], ["Se", 0.83, 0.8485, 0.1226], ["W", 0.3307, 0.5162, 0.0616], ["Se", 0.9974, 0.1815, 0.0009], ["Se", 0.9966, 0.1836, 0.1217], ["W", 0.4969, 0.8485, 0.0613], ["Se", 0.1643, 0.5158, 0.0005], ["Se", 0.1635, 0.5155, 0.1222], ["W", 0.4974, 0.3487, 0.0615], ["Se", 0.1642, 0.0152, 0.0023], ["Se", 0.1648, 0.0157, 0.1221], ["W", 0.6637, 0.6818, 0.0617], ["Se", 0.3305, 0.349, 0.0012], ["Se", 0.3306, 0.3494, 0.1219], ["W", 0.83, 0.0151, 0.0618], ["Se", 0.4974, 0.6818, 0.0007], ["Se", 0.4975, 0.6825, 0.122], ["W", 0.6634, 0.1822, 0.0612], ["Se", 0.3301, 0.8484, 0.0005], ["Se", 0.3306, 0.8481, 0.1224], ["W", 0.8308, 0.5155, 0.0611], ["Se", 0.4966, 0.1818, 0.0005], ["Se", 0.4977, 0.1828, 0.1222], ["W", 0.9966, 0.8477, 0.0621], ["Se", 0.6638, 0.5155, 0.0006], ["Se", 0.664, 0.5148, 0.1221], ["W", 0.9967, 0.3496, 0.0611], ["Se", 0.664, 0.0151, 0.0007], ["Se", 0.6632, 0.0157, 0.1222], ["O", 0.2279, 0.9925, 0.8906], ["Si", 0.2968, 0.8358, 0.4276], ["O", 0.8096, 0.8269, 0.3431], ["O", 0.0296, 0.9126, 0.4001], ["O", 0.5217, 0.17, 0.2365], ["O", 0.36, 0.489, 0.3985], ["O", 0.1945, 0.87, 0.8025], ["O", 0.1276, 0.7225, 0.8704], ["O", 0.8779, 0.2084, 0.5033], ["O", 0.9128, 0.1084, 0.8058], ["O", 0.5263, 0.7388, 0.7051], ["O", 0.2689, 0.1118, 0.2536], ["O", 0.534, 0.7137, 0.3469], ["O", 0.4874, 0.2457, 0.5647], ["Si", 0.1517, 0.1121, 0.6892], ["Si", 0.551, 0.2751, 0.6187], ["O", 0.2202, 0.6101, 0.6023], ["O", 0.2628, 0.5995, 0.7079], ["Zn", 0.1861, 0.689, 0.3406], ["O", 0.4031, 0.9189, 0.862], ["Si", 0.7477, 0.1713, 0.5358], ["O", 0.1703, 0.9878, 0.6723], ["Si", 0.7979, 0.6058, 0.7652], ["Si", 0.5551, 0.3857, 0.8294], ["Zn", 0.6198, 0.4122, 0.3479], ["O", 0.7955, 0.5069, 0.7176], ["Si", 0.5029, 0.8792, 0.5097], ["O", 0.1196, 0.1874, 0.6456], ["O", 0.4413, 0.3587, 0.2278], ["O", 0.2074, 0.2133, 0.8996], ["O", 0.7393, 0.3115, 0.5318], ["O", 0.5514, 0.1442, 0.6409], ["O", 0.0322, 0.0662, 0.7304], ["O", 0.1692, 0.6771, 0.4305], ["Si", 0.8472, 0.3931, 0.7198], ["Si", 0.7057, 0.7963, 0.4805], ["Si", 0.5044, 0.4944, 0.6248], ["Si", 0.3031, 0.7743, 0.6007], ["Si", 0.9681, 0.8721, 0.3458], ["O", 0.7166, 0.3927, 0.6191], ["O", 0.266, 0.1567, 0.4087], ["O", 0.4127, 0.8248, 0.6439], ["O", 0.4845, 0.4728, 0.5667], ["Si", 0.9356, 0.2693, 0.4476], ["O", 0.9938, 0.7502, 0.3261], ["O", 0.7658, 0.158, 0.5956], ["Si", 0.1057, 0.4883, 0.5703], ["Zn", 0.4458, 0.2191, 0.4375], ["Si", 0.4098, 0.3219, 0.5406], ["O", 0.612, 0.0375, 0.5194], ["O", 0.6514, 0.6211, 0.6393], ["Si", 0.8759, 0.6854, 0.5157], ["Zn", 0.6098, 0.1848, 0.2956], ["O", 0.7241, 0.3182, 0.3486], ["Si", 0.6825, 0.1886, 0.3855], ["O", 0.795, 0.7332, 0.7446], ["O", 0.6668, 0.5114, 0.7986], ["O", 0.9673, 0.8349, 0.5383], ["O", 0.6624, 0.5761, 0.3733], ["O", 0.0031, 0.4745, 0.7044], ["O", 0.2738, 0.588, 0.3253], ["Zn", 0.2908, 0.6453, 0.2545], ["O", 0.8316, 0.2502, 0.8627], ["O", 0.5166, 0.423, 0.8818], ["O", 0.4271, 0.859, 0.458], ["Si", 0.98, 0.9774, 0.5199], ["O", 0.3304, 0.8493, 0.3699], ["Si", 0.1113, 0.8299, 0.6566], ["Si", 0.0143, 0.7156, 0.2689], ["Si", 0.0537, 0.1264, 0.7852], ["O", 0.245, 0.9364, 0.4463], ["Si", 0.1348, 0.6136, 0.7222], ["O", 0.9541, 0.7621, 0.6473], ["O", 0.6573, 0.9946, 0.6722], ["O", 0.9281, 0.6525, 0.8001], ["O", 0.3993, 0.4873, 0.7441], ["Si", 0.1333, 0.0586, 0.8803], ["O", 0.8191, 0.3498, 0.7767], ["O", 0.4363, 0.8323, 0.2676], ["O", 0.1067, 0.0427, 0.4833], ["O", 0.2907, 0.2244, 0.7162], ["O", 0.4142, 0.3104, 0.8002], ["Si", 0.4281, 0.2282, 0.2581], ["O", 0.6745, 0.7874, 0.4236], ["O", 0.1107, 0.3512, 0.5778], ["O", 0.8386, 0.9392, 0.4937], ["O", 0.8226, 0.5735, 0.5594], ["O", 0.0517, 0.0003, 0.3101], ["Si", 0.122, 0.217, 0.5875], ["O", 0.1299, 0.6168, 0.7811], ["O", 0.0307, 0.057, 0.2177], ["Si", 0.6713, 0.7182, 0.3718], ["O", 0.124, 0.6662, 0.2731], ["O", 0.3908, 0.5199, 0.6496], ["O", 0.9928, 0.9705, 0.9094], ["Si", 0.0854, 0.7086, 0.812], ["O", 0.5796, 0.7915, 0.5102], ["Zn", 0.4695, 0.9445, 0.8001], ["O", 0.7794, 0.2584, 0.6872], ["O", 0.3474, 0.5382, 0.2206], ["O", 0.961, 0.4256, 0.4434], ["O", 0.42, 0.4778, 0.3048], ["Zn", 0.8066, 0.5931, 0.6442], ["O", 0.5779, 0.1795, 0.4264], ["Zn", 0.4976, 0.8749, 0.3356], ["Zn", 0.6976, 0.7389, 0.6939], ["O", 0.1723, 0.2861, 0.7837], ["Si", 0.2492, 0.8835, 0.8602], ["Si", 0.1605, 0.0136, 0.4328], ["O", 0.4915, 0.3556, 0.6489], ["O", 0.4511, 0.9147, 0.7356], ["Si", 0.4485, 0.4981, 0.2463], ["Si", 0.7308, 0.2561, 0.8209], ["O", 0.7411, 0.6777, 0.4934], ["O", 0.4759, 0.2643, 0.3145], ["Si", 0.3876, 0.5576, 0.347], ["O", 0.6723, 0.091, 0.8083], ["O", 0.6119, 0.281, 0.838], ["Si", 0.1101, 0.01, 0.2553], ["Si", 0.0519, 0.5707, 0.4677], ["O", 0.1015, 0.0497, 0.8222], ["Si", 0.3199, 0.3286, 0.7604], ["O", 0.0015, 0.0797, 0.564], ["O", 0.1233, 0.5476, 0.5153], ["Si", 0.6922, 0.1391, 0.648], ["O", 0.7606, 0.9851, 0.8825], ["Si", 0.3898, 0.5816, 0.7021], ["O", 0.071, 0.8574, 0.2386], ["Si", 0.8142, 0.4307, 0.5705], ["O", 0.2, 0.8304, 0.6094], ["O", 0.1399, 0.7452, 0.6993], ["O", 0.3853, 0.8274, 0.5504], ["Zn", 0.2472, 0.3184, 0.425], ["O", 0.6103, 0.6138, 0.237], ["O", 0.4117, 0.3245, 0.483], ["O", 0.8105, 0.1859, 0.4101], ["Si", 0.5084, 0.8753, 0.6906], ["O", 0.9577, 0.4571, 0.5893], ["O", 0.2602, 0.2415, 0.5639], ["Si", 0.8012, 0.1017, 0.8421], ["O", 0.0663, 0.2608, 0.4385], ["O", 0.9607, 0.6402, 0.4808], ["O", 0.8733, 0.5992, 0.2457], ["O", 0.6178, 0.0639, 0.3445], ["H", 0.0614, 0.152, 0.217], ["H", 0.7972, 0.614, 0.2422], ["H", 0.628, 0.7052, 0.2398], ["H", 0.4363, 0.9057, 0.2503], ["H", 0.7129, 0.9887, 0.9114], ["H", 0.5789, 0.4523, 0.909], ["H", 0.3002, 0.2756, 0.8911], ["H", 0.9113, 0.969, 0.8988]]}, "structure_after_r2scan": {"lattice_angstrom": [[11.424, 0.0, 0.0], [-5.712, 9.894, 0.0], [0.0, 0.0, 27.39]], "sites_fractional": [["W", 0.1478, 0.691, 0.0605], ["Se", 0.8151, 0.358, 0.9993], ["Se", 0.8142, 0.3573, 0.1217], ["W", 0.3162, 0.0243, 0.0603], ["Se", 0.9816, 0.6915, 0.9994], ["Se", 0.9815, 0.6901, 0.1218], ["W", 0.1477, 0.1909, 0.0607], ["Se", 0.814, 0.857, 0.0005], ["Se", 0.8145, 0.8572, 0.1224], ["W", 0.315, 0.5246, 0.0607], ["Se", 0.9808, 0.1905, 0.9998], ["Se", 0.9813, 0.1917, 0.1217], ["W", 0.481, 0.8569, 0.0603], ["Se", 0.1479, 0.5242, 0.9996], ["Se", 0.1482, 0.5246, 0.1217], ["W", 0.4805, 0.3564, 0.0603], ["Se", 0.1476, 0.0235, 0.0008], ["Se", 0.1499, 0.0241, 0.1212], ["W", 0.6474, 0.6911, 0.061], ["Se", 0.314, 0.3575, 0.9997], ["Se", 0.3145, 0.3574, 0.1214], ["W", 0.8148, 0.0242, 0.0611], ["Se", 0.4815, 0.6904, 0.9994], ["Se", 0.4811, 0.6915, 0.1217], ["W", 0.6479, 0.1918, 0.0603], ["Se", 0.3143, 0.857, 0.9992], ["Se", 0.315, 0.8574, 0.1216], ["W", 0.8157, 0.5242, 0.0605], ["Se", 0.4812, 0.1908, 0.9989], ["Se", 0.4814, 0.1911, 0.1215], ["W", 0.9808, 0.8565, 0.0611], ["Se", 0.6483, 0.5246, 0.0], ["Se", 0.6477, 0.5229, 0.1213], ["W", 0.9809, 0.3576, 0.0606], ["Se", 0.6486, 0.0242, 0.9996], ["Se", 0.647, 0.0245, 0.1214], ["O", 0.2283, 0.9977, 0.8897], ["Si", 0.3018, 0.8322, 0.4285], ["O", 0.8134, 0.818, 0.3434], ["O", 0.0335, 0.9075, 0.4001], ["O", 0.5327, 0.1686, 0.2375], ["O", 0.3596, 0.489, 0.3984], ["O", 0.2069, 0.8748, 0.8024], ["O", 0.1335, 0.7277, 0.8704], ["O", 0.8827, 0.2066, 0.5054], ["O", 0.918, 0.1147, 0.8047], ["O", 0.5283, 0.7345, 0.7038], ["O", 0.2795, 0.0947, 0.2599], ["O", 0.5385, 0.7088, 0.3466], ["O", 0.4872, 0.2406, 0.5638], ["Si", 0.1589, 0.1104, 0.6896], ["Si", 0.5502, 0.2712, 0.6178], ["O", 0.2211, 0.6076, 0.6044], ["O", 0.2645, 0.5929, 0.7076], ["Zn", 0.2061, 0.7099, 0.3308], ["O", 0.4091, 0.926, 0.8645], ["Si", 0.7517, 0.1698, 0.5371], ["O", 0.1735, 0.9826, 0.674], ["Si", 0.8051, 0.6084, 0.765], ["Si", 0.5636, 0.393, 0.8315], ["Zn", 0.6368, 0.4132, 0.3468], ["O", 0.7989, 0.5071, 0.7173], ["Si", 0.5078, 0.8776, 0.5106], ["O", 0.1362, 0.187, 0.6442], ["O", 0.4336, 0.3436, 0.2296], ["O", 0.1477, 0.1822, 0.9006], ["O", 0.7436, 0.3102, 0.5325], ["O", 0.5512, 0.1416, 0.641], ["O", 0.0362, 0.0711, 0.7288], ["O", 0.1789, 0.6766, 0.4361], ["Si", 0.8479, 0.3916, 0.7215], ["Si", 0.7103, 0.7943, 0.4803], ["Si", 0.5073, 0.4916, 0.6233], ["Si", 0.3057, 0.7718, 0.6015], ["Si", 0.9736, 0.8689, 0.3451], ["O", 0.7149, 0.3894, 0.6189], ["O", 0.2684, 0.1543, 0.4077], ["O", 0.4129, 0.8238, 0.6457], ["O", 0.4934, 0.472, 0.565], ["Si", 0.9415, 0.2666, 0.4495], ["O", 0.0059, 0.7523, 0.3244], ["O", 0.7684, 0.1573, 0.5971], ["Si", 0.1049, 0.4841, 0.5734], ["Zn", 0.4495, 0.2148, 0.4334], ["Si", 0.4166, 0.3218, 0.5379], ["O", 0.6155, 0.0356, 0.5215], ["O", 0.6539, 0.6164, 0.6395], ["Si", 0.8794, 0.6827, 0.5161], ["Zn", 0.6254, 0.1847, 0.2951], ["O", 0.7382, 0.3155, 0.3483], ["Si", 0.692, 0.186, 0.3856], ["O", 0.7993, 0.734, 0.7439], ["O", 0.678, 0.5147, 0.7996], ["O", 0.9718, 0.8323, 0.5384], ["O", 0.6628, 0.5684, 0.3753], ["O", 0.0053, 0.4701, 0.708], ["O", 0.2782, 0.5901, 0.3238], ["Zn", 0.2934, 0.6392, 0.2512], ["O", 0.8411, 0.2563, 0.8635], ["O", 0.5242, 0.4389, 0.8813], ["O", 0.4351, 0.862, 0.4588], ["Si", 0.9861, 0.9752, 0.5194], ["O", 0.3375, 0.8461, 0.3711], ["Si", 0.1144, 0.8262, 0.6571], ["Si", 0.0169, 0.718, 0.2655], ["Si", 0.0571, 0.1272, 0.7845], ["O", 0.252, 0.9361, 0.4457], ["Si", 0.1394, 0.6102, 0.7234], ["O", 0.9573, 0.7587, 0.6477], ["O", 0.6575, 0.9936, 0.6733], ["O", 0.9408, 0.6574, 0.7968], ["O", 0.405, 0.483, 0.7416], ["Si", 0.1119, 0.0362, 0.8787], ["O", 0.8162, 0.3487, 0.778], ["O", 0.4304, 0.8273, 0.2702], ["O", 0.1127, 0.0393, 0.483], ["O", 0.2975, 0.2185, 0.7178], ["O", 0.4256, 0.3148, 0.8004], ["Si", 0.4349, 0.2204, 0.2602], ["O", 0.6784, 0.7837, 0.4235], ["O", 0.1104, 0.3474, 0.5808], ["O", 0.8446, 0.9369, 0.4932], ["O", 0.8285, 0.5724, 0.5604], ["O", 0.0533, 0.9998, 0.3107], ["Si", 0.1291, 0.2163, 0.5867], ["O", 0.1433, 0.6216, 0.7822], ["O", 0.0603, 0.0869, 0.2209], ["Si", 0.6743, 0.7117, 0.3719], ["O", 0.1306, 0.6727, 0.2663], ["O", 0.3937, 0.5189, 0.6472], ["O", 0.9716, 0.9167, 0.9003], ["Si", 0.0964, 0.7139, 0.8118], ["O", 0.586, 0.7914, 0.5107], ["Zn", 0.4744, 0.9445, 0.8029], ["O", 0.7784, 0.258, 0.6882], ["O", 0.3465, 0.5271, 0.2203], ["O", 0.9668, 0.4225, 0.4447], ["O", 0.4173, 0.4697, 0.3054], ["Zn", 0.8094, 0.5901, 0.6446], ["O", 0.5866, 0.1805, 0.4257], ["Zn", 0.5072, 0.873, 0.336], ["Zn", 0.6997, 0.736, 0.6935], ["O", 0.1803, 0.2854, 0.7841], ["Si", 0.2549, 0.8891, 0.8616], ["Si", 0.1651, 0.0104, 0.432], ["O", 0.4892, 0.351, 0.6476], ["O", 0.4566, 0.9063, 0.7389], ["Si", 0.4459, 0.4859, 0.2467], ["Si", 0.7342, 0.2587, 0.824], ["O", 0.7443, 0.6752, 0.4943], ["O", 0.4893, 0.2649, 0.3158], ["Si", 0.3885, 0.5552, 0.3461], ["O", 0.6765, 0.0941, 0.8111], ["O", 0.6189, 0.2875, 0.8422], ["Si", 0.1184, 0.0143, 0.2565], ["Si", 0.0557, 0.5677, 0.4693], ["O", 0.0979, 0.0412, 0.8195], ["Si", 0.3275, 0.3264, 0.7609], ["O", 0.0087, 0.0775, 0.5638], ["O", 0.1189, 0.541, 0.5186], ["Si", 0.6925, 0.138, 0.6491], ["O", 0.7716, 0.9903, 0.8831], ["Si", 0.3924, 0.5771, 0.7005], ["O", 0.0629, 0.86, 0.2368], ["Si", 0.8167, 0.4284, 0.5716], ["O", 0.2032, 0.8291, 0.6095], ["O", 0.1429, 0.7397, 0.699], ["O", 0.3899, 0.8221, 0.5516], ["Zn", 0.2515, 0.317, 0.4239], ["O", 0.6084, 0.6, 0.238], ["O", 0.4223, 0.3244, 0.4804], ["O", 0.8171, 0.1811, 0.4122], ["Si", 0.5104, 0.8717, 0.6919], ["O", 0.9574, 0.4531, 0.5934], ["O", 0.2653, 0.2479, 0.5595], ["Si", 0.8104, 0.1076, 0.8434], ["O", 0.0732, 0.2581, 0.4423], ["O", 0.9613, 0.6351, 0.4809], ["O", 0.8738, 0.597, 0.246], ["O", 0.6276, 0.0608, 0.3451], ["H", 0.1139, 0.1834, 0.217], ["H", 0.797, 0.6093, 0.2399], ["H", 0.6252, 0.6909, 0.234], ["H", 0.4406, 0.9023, 0.2506], ["H", 0.7235, 0.9904, 0.9124], ["H", 0.5831, 0.4722, 0.9094], ["H", 0.239, 0.2573, 0.9001], ["H", 0.8913, 0.9241, 0.8971]]}, "definitions": "The barrier for holes is the channel's valence edge less the insulator's, and that for electrons is the insulator's conduction edge less the channel's. By our own rule, the glass's valence edge passes over one filled level for every 20 anions, which in oxides usually puts it 0.2 to 0.7 eV under the highest, and with nitrogen can put it further. Its conduction edge passes over up to as many empty levels that are spread over fewer than ten atoms.", "run_times": ["r²SCAN and HSE06 on the channel in our DFT code, 2 runs (3 to 12 atoms): 24 to 45 s each on 16 vCPUs (AMD EPYC, Intel Xeon).", "melt, quench and vibrations of the glass with PET-MAD, 6 runs (112 atoms): 1,899 to 2,480 s each on 4 vCPUs (AMD EPYC).", "r²SCAN relaxation of the glass in our DFT code, 6 runs (112 atoms): 128 to 332 s each on 16 vCPUs (AMD EPYC).", "levels of the glass in our DFT code, once with HSE06 and twice with dielectric-dependent PBE0, 6 runs (112 atoms): 210 to 525 s each on 16 vCPUs (AMD EPYC, Intel Xeon).", "melt and quench of the film with PET-MAD, 16 runs (152 atoms): 908 to 1,952 s each on 4 vCPUs (AMD EPYC, Intel Xeon).", "relaxation of the sheet on the film with PET-MAD and D3, 16 runs (188 atoms): 293 to 1,693 s each on 4 vCPUs (AMD EPYC, Intel Xeon).", "r²SCAN+rVV10 relaxation of the stack in our DFT code, 16 runs (188 atoms): 81 to 198 s each on 16 vCPUs (AMD EPYC, Intel Xeon)."]}